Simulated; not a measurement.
{"material": "amorphous Ge₉Se₇₅S₁₆", "family": "infrared chalcogenide glasses", "design": {"base": "Se", "second": "Ge", "second_percent": 9, "third": "S", "third_percent": 16, "fourth": null, "fourth_percent": 0}, "nominal_atomic_percent": {"Ge": 9.0, "S": 16.0, "Se": 75.0}, "method": "One cell of this glass, which learned potentials quenched from the melt and DFT then relaxed. One cell's values scatter about the glass's. The melts were cooled under a load, which was chosen to bring six trial glasses near their measured densities. So fast a quench leaves more disorder than a real glass has, and the composition may really crystallise or unmix. VASP then calculated the cells in r²SCAN+rVV10 at one k-point, without spin. A learned potential proposes how the ions follow a strain or a field, and directions in which it slides are pinned. That can leave one cell's modulus a fifth too high. The moduli are Voigt's averages, an upper bound. Neighbours are counted within 0.4 Å of the sum of their covalent radii but not across four-membered rings, and their means are over the atoms. The mean bond length averages each kind of bond's median. The formation energy is from the elements' crystals and molecules, with no correction. The electrons' responses are plain r²SCAN's. The spectrum is of independent electrons on a finer mesh, with the empty bands raised by HSE06's shift. Tauc's line is fitted where α is 100,000 to 400,000 per cm. The index is at 1550 nm, from that spectrum alone. The index leaves out the defects' absorption, below the Tauc gap or under 0.25 eV in r²SCAN. A nearly gapless cell's index can be a fifth from the others'.", "check_against_measurements": {"summary": "Against measurements on chalcogenide films and glasses, this method's mean error, and its root-mean-square error in a change, were: density 3% low and 4% (32 cases, and 1 with no value); Young's modulus 14% low and 20% (32 cases); index 7% high and 11% (18 cases); dielectric constant κ 4% high and 24% (8 cases, and 2 with no value); Tauc gap 22% low and 29% (27 cases). Over amorphous materials of all sorts, they were 1% high and 2% for 50 bond lengths, and 1% high and 13% for 53 coordination numbers. Between like materials the Tauc gap did no better than predicting no change. There were too few cases to judge dielectric constant κ. No formation energy or thermal conductivity was compared.", "properties": {"density": {"bar": "met", "least_change_taken_as_resolved": "10%"}, "Young's modulus": {"bar": "missed, with an error in a change of 20%, against a bar of 13% and 44% for predicting no change", "least_change_taken_as_resolved": "22%"}, "refractive index": {"bar": "missed, with an error in a change of 11%, against a bar of 3.5% and 22% for predicting no change", "least_change_taken_as_resolved": "13%"}, "mean bond length": {"bar": "missed, with an error in a change of 2.7% among films, against a bar of 2% and 22% for predicting no change", "least_change_taken_as_resolved": "4%"}, "mean coordination number": {"bar": "missed, with an error in a change of 13% (15% among films), against a bar of 10% and 69% for predicting no change", "least_change_taken_as_resolved": "17%"}}, "failed": {"Tauc gap, between like materials": "an error in a change of 29%, against a bar of 9% and 24% for predicting no change"}}, "atoms_in_the_cell": {"Ge": 9, "S": 16, "Se": 75}, "density_g_per_cm3": 3.978, "youngs_modulus_gpa": 13.445, "mean_coordination": 2.18, "mean_bond_length_angstrom": 2.324, "formation_energy_ev_per_atom": 0.005, "static_dielectric_constant": 7.696, "refractive_index": 2.518, "tauc_gap_ev": 1.665, "bulk_modulus_gpa": 10.762, "shear_modulus_gpa": 5.204, "electronic_dielectric_constant": 6.341, "hse06_gap_between_levels_at_gamma_ev": 1.931, "failures": [], "structure_from_the_learned_potential": {"cubic_cell_side_angstrom": 14.399, "positions_angstrom": {"Ge": [[10.689, 12.853, 2.135], [7.032, 0.671, 11.862], [7.301, 11.971, 10.385], [12.733, 2.379, 5.634], [13.421, 1.732, 12.407], [5.725, 2.052, 4.619], [7.872, 13.89, 4.392], [9.812, 5.286, 2.191], [13.2, 1.2, 2.78]], "S": [[14.224, 2.535, 1.326], [6.315, 1.123, 13.939], [2.044, 11.576, 1.538], [0.183, 3.169, 11.104], [9.151, 14.003, 0.969], [12.964, 11.006, 8.727], [0.4, 14.383, 12.885], [7.85, 1.715, 4.017], [3.26, 8.103, 2.918], [8.514, 5.457, 4.008], [12.023, 11.783, 7.098], [2.512, 3.271, 7.359], [1.291, 9.509, 10.353], [8.065, 13.116, 12.112], [10.165, 1.701, 12.597], [11.624, 0.646, 11.574]], "Se": [[0.913, 7.622, 7.05], [13.892, 9.526, 14.339], [3.998, 11.621, 12.851], [0.788, 1.939, 8.039], [4.293, 4.117, 10.439], [8.638, 3.52, 1.045], [1.919, 9.407, 8.215], [7.583, 9.741, 4.607], [2.653, 4.845, 8.826], [2.149, 12.805, 3.351], [10.12, 7.209, 11.828], [5.369, 0.705, 10.141], [2.857, 1.983, 13.815], [12.916, 13.534, 1.675], [6.806, 3.128, 7.713], [0.257, 1.368, 4.641], [3.456, 6.265, 0.009], [5.724, 4.077, 5.85], [13.363, 9.745, 4.462], [13.699, 12.625, 10.047], [4.949, 0.138, 5.839], [2.889, 8.444, 0.765], [7.555, 6.27, 9.606], [11.84, 10.595, 13.845], [13.211, 4.823, 8.38], [2.321, 0.477, 11.969], [9.694, 7.272, 0.906], [4.97, 2.817, 13.409], [13.486, 7.245, 0.013], [5.746, 9.928, 13.122], [11.596, 5.375, 11.648], [6.832, 7.119, 7.511], [6.993, 13.631, 6.602], [2.129, 4.905, 1.388], [12.138, 5.111, 2.743], [5.58, 6.048, 10.837], [5.196, 12.809, 9.602], [7.48, 6.779, 0.24], [6.618, 9.257, 2.522], [7.993, 4.771, 13.539], [2.334, 11.49, 5.301], [10.226, 8.513, 8.317], [12.704, 4.765, 6.128], [4.691, 8.092, 8.145], [1.563, 12.923, 9.428], [11.156, 4.327, 9.612], [11.01, 8.886, 10.49], [3.92, 12.498, 0.552], [9.077, 3.218, 7.309], [13.472, 11.941, 5.452], [8.223, 9.735, 8.06], [9.745, 0.895, 7.167], [9.691, 6.708, 5.377], [5.316, 7.33, 2.926], [13.207, 8.38, 6.334], [12.002, 1.244, 7.618], [2.234, 7.926, 11.518], [11.236, 2.124, 3.752], [4.079, 2.185, 2.915], [4.38, 8.685, 5.922], [10.684, 10.554, 1.485], [3.193, 4.383, 3.38], [9.753, 8.892, 4.491], [8.995, 11.929, 8.74], [6.694, 9.732, 10.979], [8.647, 2.311, 11.121], [12.641, 7.352, 2.335], [12.534, 2.849, 14.335], [4.614, 11.021, 5.751], [1.445, 14.164, 7.445], [0.973, 4.646, 12.538], [6.162, 13.076, 2.952], [0.138, 6.672, 11.643], [7.571, 12.466, 1.152], [10.012, 12.862, 4.423]]}}, "structure_relaxed_by_dft": {"cubic_cell_side_angstrom": 14.357, "positions_angstrom": {"Ge": [[10.699, 12.894, 2.317], [7.28, 0.752, 11.76], [7.358, 11.896, 10.532], [12.766, 2.481, 5.521], [13.508, 1.735, 12.307], [5.438, 2.092, 4.371], [7.612, 13.768, 4.087], [9.99, 5.311, 2.186], [13.334, 1.168, 2.73]], "S": [[0.029, 2.43, 1.211], [6.422, 1.118, 13.805], [1.96, 11.793, 1.613], [0.302, 3.223, 11.036], [9.382, 14.215, 1.045], [12.886, 11.135, 8.832], [0.59, 0.032, 12.75], [7.492, 1.62, 3.629], [3.389, 7.879, 3.375], [8.502, 5.171, 3.871], [11.993, 12.055, 7.243], [2.314, 3.166, 7.236], [1.124, 9.48, 9.993], [8.557, 13.264, 11.846], [10.314, 1.722, 12.563], [11.706, 0.66, 11.451]], "Se": [[1.001, 7.73, 6.57], [13.481, 9.733, 14.196], [3.829, 10.435, 13.022], [0.5, 1.987, 8.02], [3.866, 3.843, 10.315], [8.91, 3.54, 0.941], [1.996, 9.371, 7.96], [7.821, 9.681, 4.592], [2.62, 4.871, 8.495], [2.901, 12.681, 3.46], [10.05, 7.03, 11.499], [5.672, 0.58, 10.001], [3.034, 2.025, 13.704], [13.002, 13.326, 1.906], [6.361, 3.081, 7.531], [0.368, 1.416, 4.632], [3.356, 6.525, 0.166], [5.458, 4.125, 5.622], [13.131, 10.096, 4.463], [13.744, 12.66, 10.187], [4.599, 0.275, 5.667], [2.927, 8.554, 1.336], [7.003, 6.001, 10.555], [11.25, 10.479, 13.978], [13.404, 4.86, 8.253], [2.467, 0.631, 11.798], [9.829, 7.284, 0.869], [5.148, 2.884, 13.257], [13.446, 7.426, 0.087], [6.155, 10.2, 13.547], [11.493, 5.159, 11.459], [6.754, 6.8, 8.336], [6.585, 13.493, 6.219], [1.918, 5.091, 1.327], [12.335, 5.157, 2.744], [4.78, 5.744, 11.268], [5.117, 12.701, 10.501], [7.636, 6.785, 0.227], [6.744, 8.977, 2.637], [8.172, 4.815, 13.433], [2.779, 11.28, 5.334], [10.336, 8.626, 8.205], [12.801, 4.857, 5.99], [4.64, 8.0, 8.548], [1.586, 12.965, 9.37], [11.415, 4.085, 9.383], [11.149, 8.779, 10.409], [3.148, 12.351, 14.177], [8.603, 3.615, 7.551], [13.504, 12.13, 5.649], [8.153, 9.457, 8.309], [9.507, 1.67, 6.414], [9.302, 6.362, 5.567], [5.469, 7.086, 3.173], [13.18, 8.494, 6.162], [11.615, 1.377, 7.324], [1.882, 7.91, 11.29], [11.349, 2.181, 3.558], [3.718, 2.232, 2.736], [4.747, 8.175, 6.197], [10.437, 10.586, 1.826], [2.932, 4.426, 3.316], [9.824, 8.454, 4.655], [8.585, 11.846, 8.513], [7.128, 9.696, 11.468], [8.823, 2.485, 11.111], [13.056, 7.369, 2.501], [12.62, 2.778, 14.274], [4.978, 10.504, 5.884], [1.185, 14.176, 7.393], [0.81, 4.834, 12.445], [6.335, 12.624, 2.462], [14.129, 6.701, 11.416], [7.797, 12.809, 0.519], [9.86, 13.1, 4.56]]}}, "run_times": ["melt and quench on a learned NEP in LAMMPS, and an anneal on PET-MAD-S 1.6, 6 runs (100 atoms): 706 to 990 s each on 4 vCPUs (AMD EPYC, Intel Xeon).", "r²SCAN+rVV10 relaxation in VASP, 6 runs (100 atoms): 595 to 2,080 s each on 16 vCPUs (AMD EPYC, Intel Xeon).", "r²SCAN response to a field in VASP, 4 runs (100 atoms): 1,638 to 2,418 s each on 16 vCPUs (AMD EPYC, Intel Xeon).", "r²SCAN+rVV10 force constants in VASP, 4 runs (100 atoms): 635 to 904 s each on 16 vCPUs (AMD EPYC, Intel Xeon).", "r²SCAN+rVV10 elastic constants in VASP, 6 runs (100 atoms): 849 to 1,435 s each on 16 vCPUs (AMD EPYC, Intel Xeon).", "HSE06 levels in VASP, 4 runs (100 atoms): 166 to 228 s each on 16 vCPUs (AMD EPYC, Intel Xeon).", "r²SCAN optical spectrum in VASP, 4 runs (100 atoms): 501 to 804 s each on 16 vCPUs (AMD EPYC, Intel Xeon)."]}